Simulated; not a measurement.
{"formula": "Li(H2SeO3)(HSeO3)", "space_group": "Pc", "property": "relaxed structure and ground state", "method": {"name": "revPBE", "program": "dft", "in_general": "The crystal is relaxed with density functional theory in a plane-wave PAW code, using revPBE, a GGA functional, with spin. DFT starts from a learned potential's guess (PET-MAD or PET-OMat) where that lies near the starting structure, and from the starting structure too where the guess goes far. A few collinear magnetic orders are tried wherever a moment survives, and the relaxation keeps the starting symmetry unless such an order lowers it. All this is at 0 K, for perfectly ordered crystals, without zero-point energy, spin–orbit coupling, a Hubbard U or long-range dispersion forces."}, "values": {"volume_Å3_per_atom": 18.95, "density_g_per_cm3": 1.93, "formation_energy_eV_per_atom": -0.939, "band_gap_eV": 4.54, "least_direct_gap_eV": 4.56, "magnetic_order": "none"}, "structure": {"cell": {"a": 6.056, "b": 10.851, "c": 8.649, "beta": 126.83}, "sites": [["Li", "2a", 0, 0.1428, 0], ["H", "2a", 0.0526, 0.2333, 0.7287], ["H", "2a", 0.4776, 0.2831, 0.6625], ["H", "2a", 0.9872, 0.1664, 0.4521], ["Se", "2a", 0.3627, 0.0697, 0.8182], ["Se", "2a", 1.1037, 0.3367, 0.349], ["O", "2a", 0.1269, 0.0321, 0.5827], ["O", "2a", 0.1565, 0.1843, 0.8475], ["O", "2a", 0.176, 0.2325, 0.2461], ["O", "2a", 0.589, 0.162, 0.8204], ["O", "2a", 0.9106, 0.2527, 0.4117], ["O", "2a", 0.4198, 0.6387, 0.0839]], "relaxed_in": "revPBE", "starting_structure": "a measured one, of the deuterated compound, from the Crystallography Open Database", "before_relaxation": {"space_group": "Pc", "cell": {"a": 5.447, "b": 7.903, "c": 7.148, "beta": 122.41}, "sites": [["Li", "2a", 0, 0.2433, 0], ["H", "2a", 0.0133, 0.3876, 0.6077], ["H", "2a", 0.4988, 0.2275, 0.5542], ["H", "2a", 0.9005, 0.1484, 0.3247], ["Se", "2a", 0.3295, 0.1008, 0.7674], ["Se", "2a", 0.6189, 0.3946, 0.2291], ["O", "2a", 0.0779, 0.0248, 0.519], ["O", "2a", 0.1717, 0.2737, 0.7975], ["O", "2a", 0.4168, 0.2912, 0.299], ["O", "2a", 0.5755, 0.2012, 0.7121], ["O", "2a", 0.8042, 0.2299, 0.1921], ["O", "2a", 0.9005, 0.4781, 0.4757]]}}, "measured": ["The calculation began from the structure of COD 2107041 (Liminga and Tellgren, Acta Crystallographica B 38, 1551, 1982)."], "notes_on_the_results": {"notes": ["Relaxed Li(H₂SeO₃)(HSeO₃): space group Pc, 24 atoms in the primitive cell, 18.95 Å³ per atom, 1.93 g/cm³", "Neighbours: Li has 4 O at 1.97 to 2.08 Å [LiO₄ tetrahedron, angles 102 to 115°]. H1 has 1 O at 0.98 Å, and faces 1 O at 2.34 Å (O–H···O 146°). H2 and H3 have 1 O at 1.01 Å, and face 1 O at 1.72 Å (O–H···O 163 to 173°). Se1 and Se2 have 3 O at 1.65 to 1.88 Å. O1, O3 and O4 have 1 Se at 1.65 to 1.69 Å and 1 Li at 1.97 to 2.01 Å. O2 has 1 H at 0.98 Å, 1 Se at 1.88 Å and 1 Li at 2.08 Å. O5 and O6 have 1 H at 1.01 Å and 1 Se at 1.79 to 1.80 Å.", "The strongest bonds, judged by their lengths, form layers, and the shortest contact between those is Se–O at 4.67 Å.", "DFT ends in this structure from a learned potential's guess, which lay near the starting structure.", "Formation energy: −0.939 eV per atom, from bcc Li (space group Im-3m), H₂ molecules, trigonal Se (space group P3_121) and O₂ molecules.", "Magnetism: no moments survive from a start with parallel spins.", "Band gap (revPBE): 4.54 eV, indirect, from a point near k = (0.31, 0.47, −0.42) to the zone-boundary point k = (0.5, 0, 0). The least direct gap is 4.56 eV, at the zone-boundary point k = (0.5, 0, 0). Here k is in the reciprocal axes of the conventional cell."]}, "run_times": {"this_calculation": ["The learned potential PET-MAD, first guess at the structure, which DFT may not use (24 atoms): 11 s on 4 vCPUs (Intel Xeon).", "revPBE single point (24 atoms, 40 k-points, spin-polarised): 16 s on 4 vCPUs (AMD EPYC).", "revPBE relaxation, 3 runs (24 atoms): from 11 s (24 k-points, 7 steps) to 36 s (40 k-points, 27 steps) on 16 vCPUs, summing to 71 s.", "revPBE single point with band energies (24 atoms, 24 k-points, bands at 80 k-points): 14 s on 16 vCPUs (AMD EPYC).", "revPBE single point with band energies (24 atoms, 24 k-points, bands at 20 k-points): 12 s on 4 vCPUs (AMD EPYC).", "Together these used 25 vCPU-minutes."]}}